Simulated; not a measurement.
{"formula": "KNaOsCl6", "space_group": "P312", "property": "electric field gradients and quadrupole couplings", "method": {"name": "r²SCAN+rVV10", "program": "dft", "known_error": "These runs use the DFT code's usual PAW data, as the ground state did."}, "notes": ["The gradients are for atoms at rest. Vzz is the tensor's principal value of largest size. A coupling is the size of eQVzz/h, for the isotope's tabulated quadrupole moment Q (Stone, IAEA, INDC(NDS)-0833, 2021).", "Spin–orbit coupling is left out, which can move the gradients at and beside Os. In our tests it moved some heavy elements' by next to nothing, and Bi's in Bi₂Se₃ by over half.", "We haven't compared a gradient at Os with measurement, so the known error doesn't cover it.", "The gradients are those of the magnetic state, whose order, uneven filling of the orbitals or slight distortion can give a site a gradient or an asymmetry that the structure's symmetry forbids. Where it makes a site's atoms differ, the largest is given. An NQR line leaves out the hyperfine field of that order, which would split it.", "The gradient at Os depends on how its open d shell is filled, which spin–orbit coupling, left out here, can change. In our tests on four salts of Fe with nearly degenerate d orbitals, the splittings were mostly 1.6 to 3 times too large.", "The remaining notes are on the crystal's structure and ground state.", "Without a U, the gap in r²SCAN+rVV10 of a compound with moments on an open d shell can be several times too narrow.", "The magnetic orders were compared without spin–orbit coupling, which is strong on Os, and can change which is lowest.", "r²SCAN+rVV10 can choose the wrong magnetic order, or give one to a crystal that really has none."], "caution": "Some of these results are doubtful; see the notes after them.", "structure": {"cell": {"a": 6.722, "c": 6.386}, "sites": [["K", "1a", 0, 0, 0], ["Na", "1d", "1/3", "2/3", 0.5], ["Os", "1f", "2/3", "1/3", 0.5], ["Cl", "6l", 0.3881, 0.0455, 0.7132]], "relaxed_in": "r²SCAN+rVV10", "starting_structure": "a calculated one from the Alexandria database"}, "values": {"sites": {"K": {"Vzz_1e21_V_per_m2": -0.67, "asymmetry": 0.26, "isotope": "39K", "quadrupole_coupling_size_MHz": 0.976, "highest_NQR_line_MHz": 0.493}, "Na": {"Vzz_1e21_V_per_m2": 0.44, "asymmetry": 0.23, "isotope": "23Na", "quadrupole_coupling_size_MHz": 1.1, "highest_NQR_line_MHz": 0.554}, "Os": {"Vzz_1e21_V_per_m2": -36.2, "asymmetry": 0.83, "Vzz_axis": "at 62° to its shortest bond (to Cl)", "isotope": "189Os", "quadrupole_coupling_size_MHz": 752, "highest_NQR_line_MHz": 417}, "Cl": {"Vzz_1e21_V_per_m2": 18.5, "asymmetry": 0.26, "isotope": "35Cl", "quadrupole_coupling_size_MHz": 36.6, "highest_NQR_line_MHz": 18.5}}}, "ground_state": {"method": "r²SCAN+rVV10", "program": "dft", "energy_above_hull_meV_per_atom": 59, "magnetic_order": "antiferromagnetic"}, "notes_on_the_results": {"notes": ["By Löwdin's projections in the DFT code, Os's d orbitals hold 6.33 electrons, and dxy + dx²−y² − (dxz + dyz)/2 − dz² is −0.55, with z along the axis of Vzz. These counts move charge from anions to cations, so they compare only between sites with like neighbours, and to about 0.03 electron. A positive imbalance makes Vzz more positive, but uneven p orbitals, which aren't counted, often outweigh it.", "Where the asymmetry is near 1, Vzz's sign and axis say little.", "The remaining notes are on the crystal's structure and ground state.", "In its magnetic order, a distortion strains the crystal by up to 0.8% and shifts atoms by up to 0.06 Å, which is averaged out in the structure that is given.", "By the formula's charges, its Os has four 5d electrons, and in an octahedron spin–orbit coupling usually leaves such an ion with no moment (J = 0). So the real crystal may well have no moments on Os, and no order of them. In our tests K₂OsBr₆ and Ba₂YIrO₆ kept their moments even with the coupling, though both are really non-magnetic (Warzanowski et al., doi:10.1103/PhysRevB.108.125120, 2023; and Hammerath et al., arXiv:1707.06027, 2017)."]}, "run_times": {"this_property": ["r²SCAN+rVV10 single point with electric field gradients (18 atoms, 90 k-points, spin-polarised): 2.3 min on 4 vCPUs (Intel Xeon).", "r²SCAN+rVV10 single point (18 atoms, 90 k-points, spin-polarised): 73 s on 16 vCPUs (Intel Xeon).", "Together these used 29 vCPU-minutes."]}}